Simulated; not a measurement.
{"material": "A free film of monoclinic (P2₁/c) HfO2 with (011) faces, 6 layers of cations thick, at its crystal's own lattice, bare", "series": ["A free film of monoclinic (P2₁/c) HfO2 with (011) faces, at its crystal's own lattice, bare. What changes is the thickness.", "A free film of a compound in the phase monoclinic (P2₁/c) with (011) faces, 6 layers of cations thick, at its crystal's own lattice, bare. What changes is the compound.", "A free film of HfO2 with faces that come from the fluorite cube's {110}, 6 layers of cations thick, at its crystal's own lattice, bare. What changes is the phase and its face."], "method": "Plane-wave PAW DFT in VASP 6.6.1, with static nuclei and a 600 eV cutoff, on a neutral periodic film of Hf12O24 with 14 Å of vacuum and a dipole correction. It was cut from the crystal's r²SCAN+rVV10 structure (indexed on a cell of 5.087, 5.183 and 5.249 Å at 90.0°, 99.3° and 90.0°), with a face of 5.087 × 7.377 Å at 83.4°. Energies are on a 3×1 k-mesh that is shifted off Γ. Levels are on a 2×2 one with Γ, which can miss a band's edge, and so are HSE06's energies, as differences from r²SCAN+rVV10's. One-shot HSE06 is HSE06's energy and levels on r²SCAN+rVV10's orbitals, without self-consistency. There is no vibrational energy, substrate or electrode. The learned potential PET-MAD, with an electrostatic term of ours, relaxed 408 arrangements of a face on 2 cuts of the crystal, with the inside held, and then 19 whole films. It also relaxed 4 starts made from the forms that like films take at another thickness or strain, in a smaller cell or in a like compound. With steps from PET-MAD, r²SCAN+rVV10 relaxed 1 structure. No larger cell was searched, and no other phase unless this film or a like one fell into it. Every atom was free, with no symmetry. The other functionals' values are single points on that structure and on its crystal's. By our own marks, a film keeps its phase if at most a twentieth of its middle layers' bonds break, as few are new, and as vectors they lie within 0.42 Å of the crystal's on average. A bond that moves by over 1.2 Å counts as broken.", "known_errors": ["r²SCAN+rVV10's bare surface energies, as means over Wulff shapes, against 17 measured on oxides, nearly all by calorimetry on powders: 28% off on average (our mark is 25%), and 7 are too large in size; the changes between them are 79% off (mark 50%), and 37 of 49 go the right way. This missed our marks. The measurements disagree too: monoclinic ZrO2 has 3.45 J/m² by its heat of solution (Radha et al., 2009), and 1.93 by that of adsorbing water (Drazin and Castro, 2015).", "r²SCAN+rVV10's shifts of the outer atoms, against 18 from diffraction on TiO2, Al2O3, MgO and ZnO: 64% off on average (our mark is 40%), and 12 are too large in size; 16 of 18 have the right sign. This missed our marks.", "The crystals' ionisation energies in HSE06, one-shot or self-consistent, against 9 from photoemission on oxides and GaN: 7% off on average (our mark is 10%), and 3 are too large in size; the changes between them are 71% off (mark 50%), and 24 of 27 go the right way. This missed our marks.", "A search with twice the effort, from another seed, found a lower form, by over 0.02 J/m², in 0 of 40 bare films that keep their phase. The largest gain was 0.00 J/m², or 0% of their mean surface energy.", "The records give the forms so found, but a film with no such start may have missed as much.", "In PBEsol, Quantum ESPRESSO's energies for each area differ from VASP's by 1.1% on average, in 82 of our bare films.", "On average over the 348 of our bare HfO2 films that had both, one-shot HSE06 differs from self-consistent HSE06 by 0.3% in the energy for each area, +0.05 eV (+0.6%) in the ionisation energy and +0.13 eV (+2.5%) in the gap.", "Another code, our DFT code, with its own PAW files, puts the polar, antipolar and tetragonal crystals' r²SCAN+rVV10 energies over the monoclinic's within 2.1 meV per cation of VASP's, and within 3.5%."], "thickness_at_the_crystal's_density_nm": 1.1, "r²SCAN+rVV10_phase": "Of the 50 bonds that its middle has as cut, it has broken 0, and it has made 0 new. As vectors they lie 0.09 Å from the crystal's. The coordination there is 6.8. So it keeps its phase.", "energies": {"about": "The film's energy over that of its crystal, for the area of its two faces, so it's their mean.", "surface_energy_J_per_m2": {"r²SCAN+rVV10": 1.977, "r²SCAN": 1.747, "PBEsol": 1.629, "LDA": 1.826, "one-shot HSE06": 1.609, "HSE06": 1.604, "spread_as_percent_of_the_main_value": 19}, "the_compound's_usual_phase": "monoclinic (P2₁/c)", "the_film's_energy_over_that_phase's_crystal_meV_per_cation": {"r²SCAN+rVV10": 766.7, "r²SCAN": 677.3, "PBEsol": 631.6, "LDA": 707.9, "one-shot HSE06": 623.9, "HSE06": 621.9}}, "r²SCAN+rVV10_stress": {"about": "The film's stress beyond its crystal's, as the mean of its two faces. It's positive where a face would shrink, and x is along the cell's first axis.", "surface_stress_N_per_m": {"xx": -1.84, "yy": 1.93, "xy": 0.29}}, "levels_eV": {"the_top's_vacuum_over_the_bottom's": {"r²SCAN+rVV10": 0.0, "r²SCAN": 0.0, "PBEsol": 0.0, "LDA": 0.0, "HSE06": 0.0}, "about_the_edges": "Against the vacuum beside each face. The film's own edges are its last filled and first empty levels, wherever in the film they lie. The crystal's edges are those of the bulk, placed by the mean potential at the middle layers' cations, so they leave out surface states and confinement.", "the_film's_own_edges": {"r²SCAN+rVV10": {"top": {"ionisation_energy": 6.33, "electron_affinity": 1.87}, "bottom": {"ionisation_energy": 6.33, "electron_affinity": 1.88}, "gap": 4.45}, "one-shot HSE06": {"top": {"ionisation_energy": 7.09, "electron_affinity": 1.63}, "bottom": {"ionisation_energy": 7.09, "electron_affinity": 1.63}, "gap": 5.46}, "HSE06": {"top": {"ionisation_energy": 7.01, "electron_affinity": 1.69}, "bottom": {"ionisation_energy": 7.01, "electron_affinity": 1.69}, "gap": 5.32}}, "the_crystal's_edges": {"r²SCAN+rVV10": {"top": {"ionisation_energy": 6.35, "electron_affinity": 1.8}, "bottom": {"ionisation_energy": 6.35, "electron_affinity": 1.8}, "gap": 4.56}, "one-shot HSE06": {"top": {"ionisation_energy": 7.09, "electron_affinity": 1.34}, "bottom": {"ionisation_energy": 7.09, "electron_affinity": 1.34}, "gap": 5.75}, "HSE06": {"top": {"ionisation_energy": 7.01, "electron_affinity": 1.36}, "bottom": {"ionisation_energy": 7.01, "electron_affinity": 1.36}, "gap": 5.65}}}, "r²SCAN+rVV10_structure": {"about": "Coordinations are Hoppe's effective ones, with their weighted bond lengths. An anion's charge is Bader's, with its hydrogens'. A face's anions are those down to 1.2 Å under its outer layer of cations.", "space_group_within_0.05_A": "P-1", "its_cut_leaves_two_like_faces": true, "the_crystal": {"coordination": 6.8, "bond_A": 2.125, "bader_charge_e": 2.65, "anions": ["4 O on 3 cations at 2.08 Å, -1.30 e", "4 O on 4 cations at 2.19 Å, -1.35 e"]}, "layers_of_cations_from_the_top": {"coordination": [5.3, 6.5, 6.8, 6.8, 6.5, 5.3], "bond_A": [2.061, 2.12, 2.124, 2.124, 2.12, 2.061], "bader_charge_e": [2.58, 2.64, 2.65, 2.65, 2.64, 2.58]}, "spacings_between_them_A": [1.243, 2.293, 1.435, 2.293, 1.243], "their_changes_from_the_crystal's_percent": [-18.5, 7.2, -5.8, 7.2, -18.5], "each_face's_anions_and_any_foreign_ones_inside": {"top": ["1 O on 2 cations at 1.97 Å, -1.22 e", "4 O on 3 cations at 2.11 Å, -1.32 e"], "bottom": ["1 O on 2 cations at 1.97 Å, -1.22 e", "4 O on 3 cations at 2.11 Å, -1.32 e"]}, "cell_A": [[5.087, 0.0, 0.0], [0.849, 7.328, 0.0], [0.0, 0.0, 23.7]], "fractional_positions": {"O": "0.3336 0.9924 0.7046; 0.9111 0.6246 0.6978; 0.8264 0.1469 0.6922; 0.3214 0.3521 0.6612; 0.4790 0.6648 0.6518; 0.9938 0.8667 0.6164; 0.8805 0.3811 0.6100; 0.5197 0.0051 0.6042; 0.3962 0.4964 0.5507; 0.0292 0.1254 0.5433; 0.9239 0.6405 0.5379; 0.4242 0.8420 0.5022; 0.5743 0.1621 0.4978; 0.0746 0.3635 0.4621; 0.9694 0.8786 0.4567; 0.6023 0.5078 0.4493; 0.4788 0.9988 0.3958; 0.1180 0.6229 0.3900; 0.0047 0.1373 0.3836; 0.5195 0.3392 0.3483; 0.6771 0.6518 0.3388; 0.1721 0.8570 0.3078; 0.0875 0.3793 0.3022; 0.6649 0.0116 0.2954", "Hf": "0.6839 0.4176 0.6810; 0.6763 0.8854 0.6779; 0.1618 0.1172 0.6367; 0.1496 0.5920 0.6174; 0.7621 0.9210 0.5372; 0.7604 0.3759 0.5234; 0.2381 0.6282 0.4766; 0.2364 0.0830 0.4628; 0.8489 0.4120 0.3826; 0.8367 0.8868 0.3633; 0.3222 0.1186 0.3221; 0.3146 0.5864 0.3189"}}, "run_times": ["a crystal's r²SCAN+rVV10 relaxation in VASP, with steps from PET-MAD (12 atoms): 473 s on 16 vCPUs (AMD EPYC).", "a search of the faces with the learned potential PET-MAD, 3 runs (36 atoms): 118 to 192 s each on 16 vCPUs (AMD EPYC, Intel Xeon).", "a film's r²SCAN+rVV10 relaxation in VASP, with steps from PET-MAD (36 atoms): 447 s on 16 vCPUs (AMD EPYC).", "relaxations with the learned potential PET-MAD, 3 runs (36 atoms): 19 to 41 s each on 8 vCPUs (AMD EPYC, Intel Xeon).", "a film's single points in VASP, in r²SCAN+rVV10, r²SCAN, PBEsol and the LDA, with Bader's charges by critic2 (36 atoms): 568 s on 16 vCPUs (Intel Xeon).", "a film's one-shot HSE06 single point in VASP, after one in r²SCAN+rVV10 (36 atoms): 694 s on 16 vCPUs (AMD EPYC).", "a film's HSE06 single point in VASP, after one in r²SCAN+rVV10 (36 atoms): 1,732 s on 32 vCPUs (AMD EPYC).", "a crystal's single points in VASP, in r²SCAN+rVV10, r²SCAN, PBEsol and the LDA, with Bader's charges by critic2 (12 atoms): 224 s on 8 vCPUs (AMD EPYC).", "a crystal's one-shot HSE06 single point in VASP, after one in r²SCAN+rVV10, 2 runs (12 atoms): 135 to 172 s each on 8 vCPUs (AMD EPYC).", "a crystal's HSE06 single point in VASP, after one in r²SCAN+rVV10, 2 runs (12 atoms): 583 to 598 s each on 32 vCPUs (AMD EPYC).", "a crystal's single points in VASP, in r²SCAN+rVV10, r²SCAN, PBEsol and the LDA, with Bader's charges by critic2 (12 atoms): 176 s on 16 vCPUs (AMD EPYC)."]}